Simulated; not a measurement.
{"formula": "PaSiO4F", "space_group": "C2/m", "property": "orbital make-up of the electronic states", "method": {"name": "r²SCAN, with Löwdin's projections of the states", "program": "our DFT code", "known_error": "In our tests on 61 crystals, our DFT code and VASP agreed within 0.05 eV on a centre and 1 point on a share nine times in ten, but another choice of orbitals often changes a share by 10 to 60% of itself, and typically moves a centre by 0.1 eV, or by 0.3 for an early metal's d and 0.7 for a metal's p."}, "notes": ["Our DFT code projects the states on free atoms' orbitals, made orthogonal by Löwdin's method, and our own script averages over energy, so counts and shares are approximate.", "A shell's centre is the mean energy of the middle 80% of its filled states, over all its element's atoms, and its marks are the means around their 10% and 90% points. Its count includes its share of the bonds, so a formally empty shell has one too.", "What a shell has below the lowest energy that is counted, as in the 2s bands of N, O and F, is left out, so its count can be short.", "Energies are from the valence-band top, and states are counted down to −12 eV. A shell may have gaps between its marks, so its centre is a mean and needn't be a level. Weight in a distant band can pull a mark far out, and the centre too.", "In reality the 5f states of Pa are much changed by spin–orbit coupling and by correlation, which are left out, so their figures are only a rough guide.", "The shares of the highest filled and the lowest empty state are means over any states that are degenerate with them. Those within 0.3 eV can differ, since a flatter band nearby can outweigh that state.", "The rest of the states lies in shells that aren't named, such as most elements' outer s, or in no orbital, as between the atoms. Most metals' empty p shells aren't projected on, so their neighbours' counts and shares take in part of that weight.", "The d shell of Pa is wide enough to take in part of the neighbours' states, so its weight in the filled states can be too high.", "The remaining notes are on the crystal's structure and ground state.", "Few compounds of Pa have been made, so a missing competing phase is likelier than usual.", "Where empty 5f levels set the gap, that in r²SCAN can be far narrower than a hybrid functional's, and we haven't tested it against measurement.", "With spin–orbit coupling a gap in r²SCAN is usually too narrow, so it needn't be nearer the real one than the gap without."], "values": {"filled_shells": {"Pa 6d": {"electrons_per_atom": 1.5, "centre_eV": -3.66, "lower_mark_eV": -5.5, "upper_mark_eV": -1.6}, "Pa 5f": {"electrons_per_atom": 1.4, "centre_eV": -2.38, "lower_mark_eV": -4.4, "upper_mark_eV": -0.8}, "Si 3p": {"electrons_per_atom": 0.8, "centre_eV": -3.89, "lower_mark_eV": -4.9, "upper_mark_eV": -1.9}, "O 2p": {"electrons_per_atom": 4.8, "centre_eV": -2.34, "lower_mark_eV": -5.0, "upper_mark_eV": -0.7}, "F 2p": {"electrons_per_atom": 5.4, "centre_eV": -3.2, "lower_mark_eV": -4.6, "upper_mark_eV": -1.9}}, "shares_within_0.3_eV_of_the_valence_band_top_percent": {"O 2p": 92, "Pa 5f": 3, "F 2p": 2, "Pa 6d": 1, "the rest": 2}, "shares_within_0.3_eV_of_the_conduction_band_bottom_percent": {"Pa 5f": 95, "O 2p": 2, "F 2p": 1, "Pa 6d": 1, "the rest": 1}, "shares_of_the_highest_filled_state_percent": {"O 2p": 93, "F 2p": 3, "Pa 5f": 2, "the rest": 2}, "shares_of_the_lowest_empty_state_percent": {"Pa 5f": 97, "O 2p": 1, "Pa 6d": 1, "the rest": 1}}, "structure": {"cell": {"a": 9.126, "b": 6.883, "c": 6.605, "beta": 107.45}, "sites": [["Pa", "4i", 0.2261, 0, 0.1407], ["Si", "4i", 0.3491, 0, 0.7194], ["O", "4i", 0.2571, 0, 0.4704], ["O", "4i", 0.4674, 0, 0.2406], ["O", "8j", 0.2, 0.3174, 0.1545], ["F", "4i", 0.0208, 0, 0.8281]], "relaxed_in": "r²SCAN", "starting_structure": "a calculated one from the Alexandria database"}, "ground_state": {"method": "r²SCAN", "program": "our DFT code", "energy_above_hull_meV_per_atom": 19, "magnetic_order": "none"}, "run_times": {"this_property": ["Our DFT code, r²SCAN single point with density of states (14 atoms, 100 k-points, 1,089-point k-mesh for the density of states): 37 s on 16 vCPUs (Intel Xeon)."]}}